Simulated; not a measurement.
{"formula": "BeAl2B28", "space_group": "P1", "property": "electric field gradients and quadrupole couplings", "method": {"name": "r²SCAN", "program": "dft", "known_error": "In our tests on 74 crystals, 83 quadrupole couplings of various elements lay typically 10% from the measured ones, and within 25% four times in five, though small ones can be far off."}, "notes": ["The gradients are for atoms at rest. Vzz is the tensor's principal value of largest size. A coupling is the size of eQVzz/h, for the isotope's tabulated quadrupole moment Q (Stone, IAEA, INDC(NDS)-0833, 2021). A site's number counts its element's sites in the structure's order."], "caution": "Some of these results are doubtful; see the notes after them.", "structure": {"cell": {"a": 7.164, "b": 7.195, "c": 10.921, "alpha": 102.68, "beta": 101.09, "gamma": 111.28}, "sites": [["Be", "1a", 0.0071, 0.0079, 0.0005], ["Be", "1a", 0.4639, 0.9127, 0.4503], ["Al", "1a", 0.0488, 0.5697, 0.5211], ["Al", "1a", 0.6633, 0.6495, 0.9851], ["Al", "1a", 0.7123, 0.4343, 0.723], ["Al", "1a", 0.7302, -0.0328, 0.2352], ["B", "1a", 0.0772, 0.7986, 0.8895], ["B", "1a", 0.0733, 0.2901, 0.3885], ["B", "1a", 0.0862, 0.5579, 0.807], ["B", "1a", 0.0861, 0.2943, 0.559], ["B", "1a", 0.0907, 0.7995, 0.0579], ["B", "1a", 0.0862, 0.0515, 0.308], ["B", "1a", 0.1083, 0.4104, 0.9253], ["B", "1a", 0.109, 0.5637, 0.0831], ["B", "1a", 0.1085, 0.9096, 0.4276], ["B", "1a", 0.1113, 0.0641, 0.585], ["B", "1a", 0.3123, 0.8042, 0.8611], ["B", "1a", 0.3126, 0.4544, 0.519], ["B", "1a", 0.315, 0.961, 0.0208], ["B", "1a", 0.3122, 0.3005, 0.3596], ["B", "1a", 0.329, 0.5636, 0.8847], ["B", "1a", 0.3359, 0.8105, 0.1379], ["B", "1a", 0.3371, 0.3134, 0.6373], ["B", "1a", 0.3347, 0.0698, 0.3852], ["B", "1a", 0.3463, 0.57, 0.0547], ["B", "1a", 0.3505, 0.0763, 0.5555], ["B", "1a", 0.4637, 0.8124, 0.0136], ["B", "1a", 0.4734, 0.3161, 0.5128], ["B", "1a", 0.4827, 0.2207, 0.1129], ["B", "1a", 0.4804, 0.8811, 0.7697], ["B", "1a", 0.4796, 0.4793, 0.7956], ["B", "1a", 0.4784, 0.3774, 0.2678], ["B", "1a", 0.4834, 0.7243, 0.6147], ["B", "1a", 0.4826, 0.9793, 0.2968], ["B", "1a", 0.514, 0.4851, 0.1384], ["B", "1a", 0.5208, 0.9916, 0.6409], ["B", "1a", 0.6208, 0.2184, 0.2667], ["B", "1a", 0.6247, 0.7207, 0.766], ["B", "1a", 0.6765, 0.1457, 0.8065], ["B", "1a", 0.6715, 0.6407, 0.3061], ["B", "1a", 0.6761, 0.3876, 0.0581], ["B", "1a", 0.6816, 0.378, 0.8969], ["B", "1a", 0.6833, 0.8785, 0.3968], ["B", "1a", 0.6865, 0.896, 0.5613], ["B", "1a", 0.743, 0.9856, 0.0466], ["B", "1a", 0.7413, 0.9749, 0.8832], ["B", "1a", 0.7426, 0.4887, 0.5473], ["B", "1a", 0.7448, 0.2233, 0.1374], ["B", "1a", 0.7351, 0.4695, 0.3833], ["B", "1a", 0.749, 0.7257, 0.6383], ["B", "1a", 0.7981, 0.6436, 0.1804], ["B", "1a", 0.8028, 0.1522, 0.6782], ["B", "1a", 0.9065, 0.8835, 0.8044], ["B", "1a", 0.9037, 0.3759, 0.3034], ["B", "1a", 0.9407, 0.3899, 0.6459], ["B", "1a", 0.939, 0.8869, 0.1451], ["B", "1a", 0.9394, 0.1507, 0.8325], ["B", "1a", 0.9354, 0.6414, 0.3308], ["B", "1a", 0.9431, 0.9914, 0.6765], ["B", "1a", 0.9402, 0.4843, 0.1735], ["B", "1a", 0.954, 0.5566, 0.9298], ["B", "1a", 0.9509, 0.0525, 0.433]], "relaxed_in": "r²SCAN", "starting_structure": "a guess, made by putting other elements into another crystal's structure, and relaxing or resizing it with learned potentials"}, "values": {"sites": {"Be1": {"Vzz_1e21_V_per_m2": 0.77, "asymmetry": 0.15, "isotope": "9Be", "quadrupole_coupling_size_MHz": 0.982, "highest_NQR_line_MHz": 0.493}, "Be2": {"Vzz_1e21_V_per_m2": 1.14, "asymmetry": 0.14, "isotope": "9Be", "quadrupole_coupling_size_MHz": 1.46, "highest_NQR_line_MHz": 0.731}, "Al1": {"Vzz_1e21_V_per_m2": 3.9, "asymmetry": 0.22, "Vzz_axis": "at 79° to its shortest bond (to B)", "isotope": "27Al", "quadrupole_coupling_size_MHz": 13.8, "highest_NQR_line_MHz": 4.11}, "Al2": {"Vzz_1e21_V_per_m2": 4.7, "asymmetry": 0.58, "Vzz_axis": "at 84° to its shortest bond (to B)", "isotope": "27Al", "quadrupole_coupling_size_MHz": 16.6, "highest_NQR_line_MHz": 4.72}, "Al3": {"Vzz_1e21_V_per_m2": 4.9, "asymmetry": 0.98, "isotope": "27Al", "quadrupole_coupling_size_MHz": 17.4, "highest_NQR_line_MHz": 4.6}, "Al4": {"Vzz_1e21_V_per_m2": 4.97, "asymmetry": 0.9, "Vzz_axis": "at 82° to its shortest bond (to B)", "isotope": "27Al", "quadrupole_coupling_size_MHz": 17.6, "highest_NQR_line_MHz": 4.73}, "B1": {"Vzz_1e21_V_per_m2": -0.84, "asymmetry": 0.29, "isotope": "11B", "quadrupole_coupling_size_MHz": 0.829, "highest_NQR_line_MHz": 0.42}, "B2": {"Vzz_1e21_V_per_m2": -0.96, "asymmetry": 0.41, "isotope": "11B", "quadrupole_coupling_size_MHz": 0.941, "highest_NQR_line_MHz": 0.484}, "B3": {"Vzz_1e21_V_per_m2": -1.11, "asymmetry": 0.62, "isotope": "11B", "quadrupole_coupling_size_MHz": 1.09, "highest_NQR_line_MHz": 0.58}, "B4": {"Vzz_1e21_V_per_m2": 0.84, "asymmetry": 0.81, "isotope": "11B", "quadrupole_coupling_size_MHz": 0.821, "highest_NQR_line_MHz": 0.453}, "B5": {"Vzz_1e21_V_per_m2": 0.54, "asymmetry": 0.57, "isotope": "11B", "quadrupole_coupling_size_MHz": 0.53, "highest_NQR_line_MHz": 0.279}, "B6": {"Vzz_1e21_V_per_m2": -0.77, "asymmetry": 0.58, "isotope": "11B", "quadrupole_coupling_size_MHz": 0.755, "highest_NQR_line_MHz": 0.399}, "B7": {"Vzz_1e21_V_per_m2": -1.01, "asymmetry": 0.55, "isotope": "11B", "quadrupole_coupling_size_MHz": 0.988, "highest_NQR_line_MHz": 0.519}, "B8": {"Vzz_1e21_V_per_m2": -1.38, "asymmetry": 0.43, "isotope": "11B", "quadrupole_coupling_size_MHz": 1.36, "highest_NQR_line_MHz": 0.7}, "B9": {"Vzz_1e21_V_per_m2": -0.57, "asymmetry": 0.48, "isotope": "11B", "quadrupole_coupling_size_MHz": 0.555, "highest_NQR_line_MHz": 0.288}, "B10": {"Vzz_1e21_V_per_m2": -1.42, "asymmetry": 0.26, "isotope": "11B", "quadrupole_coupling_size_MHz": 1.39, "highest_NQR_line_MHz": 0.703}, "B11": {"Vzz_1e21_V_per_m2": -1.22, "asymmetry": 0.17, "isotope": "11B", "quadrupole_coupling_size_MHz": 1.19, "highest_NQR_line_MHz": 0.6}, "B12": {"Vzz_1e21_V_per_m2": -0.46, "asymmetry": 0.5, "isotope": "11B", "quadrupole_coupling_size_MHz": 0.448, "highest_NQR_line_MHz": 0.233}, "B13": {"Vzz_1e21_V_per_m2": -1.24, "asymmetry": 0.12, "isotope": "11B", "quadrupole_coupling_size_MHz": 1.22, "highest_NQR_line_MHz": 0.612}, "B14": {"Vzz_1e21_V_per_m2": -1.47, "asymmetry": 0.26, "isotope": "11B", "quadrupole_coupling_size_MHz": 1.44, "highest_NQR_line_MHz": 0.728}, "B15": {"Vzz_1e21_V_per_m2": -0.8, "asymmetry": 0.32, "isotope": "11B", "quadrupole_coupling_size_MHz": 0.785, "highest_NQR_line_MHz": 0.399}, "B16": {"Vzz_1e21_V_per_m2": -1.2, "asymmetry": 0.23, "isotope": "11B", "quadrupole_coupling_size_MHz": 1.18, "highest_NQR_line_MHz": 0.593}, "B17": {"Vzz_1e21_V_per_m2": -1.02, "asymmetry": 0.31, "isotope": "11B", "quadrupole_coupling_size_MHz": 0.998, "highest_NQR_line_MHz": 0.507}, "B18": {"Vzz_1e21_V_per_m2": -0.77, "asymmetry": 0.5, "isotope": "11B", "quadrupole_coupling_size_MHz": 0.753, "highest_NQR_line_MHz": 0.392}, "B19": {"Vzz_1e21_V_per_m2": -1.18, "asymmetry": 0.23, "isotope": "11B", "quadrupole_coupling_size_MHz": 1.15, "highest_NQR_line_MHz": 0.582}, "B20": {"Vzz_1e21_V_per_m2": -0.91, "asymmetry": 0.32, "isotope": "11B", "quadrupole_coupling_size_MHz": 0.89, "highest_NQR_line_MHz": 0.453}, "B21": {"Vzz_1e21_V_per_m2": 0.31, "asymmetry": 0.93, "isotope": "11B", "quadrupole_coupling_size_MHz": 0.309, "highest_NQR_line_MHz": 0.175}, "B22": {"Vzz_1e21_V_per_m2": -0.7, "asymmetry": 0.68, "isotope": "11B", "quadrupole_coupling_size_MHz": 0.685, "highest_NQR_line_MHz": 0.368}, "B23": {"Vzz_1e21_V_per_m2": -1.01, "asymmetry": 0.56, "isotope": "11B", "quadrupole_coupling_size_MHz": 0.994, "highest_NQR_line_MHz": 0.523}, "B24": {"Vzz_1e21_V_per_m2": -1.44, "asymmetry": 0.3, "isotope": "11B", "quadrupole_coupling_size_MHz": 1.42, "highest_NQR_line_MHz": 0.72}, "B25": {"Vzz_1e21_V_per_m2": 0.87, "asymmetry": 0.8, "isotope": "11B", "quadrupole_coupling_size_MHz": 0.858, "highest_NQR_line_MHz": 0.472}, "B26": {"Vzz_1e21_V_per_m2": -1.36, "asymmetry": 0.37, "isotope": "11B", "quadrupole_coupling_size_MHz": 1.33, "highest_NQR_line_MHz": 0.682}, "B27": {"Vzz_1e21_V_per_m2": -0.56, "asymmetry": 0.56, "isotope": "11B", "quadrupole_coupling_size_MHz": 0.55, "highest_NQR_line_MHz": 0.289}, "B28": {"Vzz_1e21_V_per_m2": 0.85, "asymmetry": 0.79, "isotope": "11B", "quadrupole_coupling_size_MHz": 0.837, "highest_NQR_line_MHz": 0.46}, "B29": {"Vzz_1e21_V_per_m2": -1.22, "asymmetry": 0.22, "isotope": "11B", "quadrupole_coupling_size_MHz": 1.2, "highest_NQR_line_MHz": 0.604}, "B30": {"Vzz_1e21_V_per_m2": -0.88, "asymmetry": 0.26, "isotope": "11B", "quadrupole_coupling_size_MHz": 0.861, "highest_NQR_line_MHz": 0.435}, "B31": {"Vzz_1e21_V_per_m2": -0.75, "asymmetry": 0.72, "isotope": "11B", "quadrupole_coupling_size_MHz": 0.734, "highest_NQR_line_MHz": 0.397}, "B32": {"Vzz_1e21_V_per_m2": -0.73, "asymmetry": 0.58, "isotope": "11B", "quadrupole_coupling_size_MHz": 0.719, "highest_NQR_line_MHz": 0.379}, "B33": {"Vzz_1e21_V_per_m2": -0.97, "asymmetry": 0.27, "isotope": "11B", "quadrupole_coupling_size_MHz": 0.949, "highest_NQR_line_MHz": 0.48}, "B34": {"Vzz_1e21_V_per_m2": -1.25, "asymmetry": 0.39, "isotope": "11B", "quadrupole_coupling_size_MHz": 1.23, "highest_NQR_line_MHz": 0.629}, "B35": {"Vzz_1e21_V_per_m2": -0.85, "asymmetry": 0.3, "isotope": "11B", "quadrupole_coupling_size_MHz": 0.834, "highest_NQR_line_MHz": 0.423}, "B36": {"Vzz_1e21_V_per_m2": 0.9, "asymmetry": 0.76, "isotope": "11B", "quadrupole_coupling_size_MHz": 0.887, "highest_NQR_line_MHz": 0.485}, "B37": {"Vzz_1e21_V_per_m2": 0.83, "asymmetry": 0.8, "isotope": "11B", "quadrupole_coupling_size_MHz": 0.81, "highest_NQR_line_MHz": 0.446}, "B38": {"Vzz_1e21_V_per_m2": -0.72, "asymmetry": 0.68, "isotope": "11B", "quadrupole_coupling_size_MHz": 0.702, "highest_NQR_line_MHz": 0.377}, "B39": {"Vzz_1e21_V_per_m2": 0.75, "asymmetry": 0.81, "isotope": "11B", "quadrupole_coupling_size_MHz": 0.738, "highest_NQR_line_MHz": 0.407}, "B40": {"Vzz_1e21_V_per_m2": 0.56, "asymmetry": 0.74, "isotope": "11B", "quadrupole_coupling_size_MHz": 0.546, "highest_NQR_line_MHz": 0.297}, "B41": {"Vzz_1e21_V_per_m2": 0.83, "asymmetry": 0.59, "isotope": "11B", "quadrupole_coupling_size_MHz": 0.811, "highest_NQR_line_MHz": 0.429}, "B42": {"Vzz_1e21_V_per_m2": -0.66, "asymmetry": 0.92, "isotope": "11B", "quadrupole_coupling_size_MHz": 0.645, "highest_NQR_line_MHz": 0.365}, "B43": {"Vzz_1e21_V_per_m2": 0.82, "asymmetry": 0.66, "isotope": "11B", "quadrupole_coupling_size_MHz": 0.803, "highest_NQR_line_MHz": 0.43}, "B44": {"Vzz_1e21_V_per_m2": -1.21, "asymmetry": 0.55, "isotope": "11B", "quadrupole_coupling_size_MHz": 1.19, "highest_NQR_line_MHz": 0.624}, "B45": {"Vzz_1e21_V_per_m2": 0.39, "asymmetry": 0.55, "isotope": "11B", "quadrupole_coupling_size_MHz": 0.381, "highest_NQR_line_MHz": 0.2}, "B46": {"Vzz_1e21_V_per_m2": -0.59, "asymmetry": 0.75, "isotope": "11B", "quadrupole_coupling_size_MHz": 0.577, "highest_NQR_line_MHz": 0.314}, "B47": {"Vzz_1e21_V_per_m2": -0.9, "asymmetry": 0.33, "isotope": "11B", "quadrupole_coupling_size_MHz": 0.882, "highest_NQR_line_MHz": 0.449}, "B48": {"Vzz_1e21_V_per_m2": -0.9, "asymmetry": 0.43, "isotope": "11B", "quadrupole_coupling_size_MHz": 0.887, "highest_NQR_line_MHz": 0.457}, "B49": {"Vzz_1e21_V_per_m2": 0.83, "asymmetry": 0.62, "isotope": "11B", "quadrupole_coupling_size_MHz": 0.814, "highest_NQR_line_MHz": 0.432}, "B50": {"Vzz_1e21_V_per_m2": 0.77, "asymmetry": 0.79, "isotope": "11B", "quadrupole_coupling_size_MHz": 0.756, "highest_NQR_line_MHz": 0.415}, "B51": {"Vzz_1e21_V_per_m2": -1.23, "asymmetry": 0.1, "isotope": "11B", "quadrupole_coupling_size_MHz": 1.21, "highest_NQR_line_MHz": 0.607}, "B52": {"Vzz_1e21_V_per_m2": -0.48, "asymmetry": 0.43, "isotope": "11B", "quadrupole_coupling_size_MHz": 0.474, "highest_NQR_line_MHz": 0.244}, "B53": {"Vzz_1e21_V_per_m2": -1.29, "asymmetry": 0.28, "isotope": "11B", "quadrupole_coupling_size_MHz": 1.27, "highest_NQR_line_MHz": 0.643}, "B54": {"Vzz_1e21_V_per_m2": -1.4, "asymmetry": 0.2, "isotope": "11B", "quadrupole_coupling_size_MHz": 1.37, "highest_NQR_line_MHz": 0.692}, "B55": {"Vzz_1e21_V_per_m2": -0.61, "asymmetry": 0.72, "isotope": "11B", "quadrupole_coupling_size_MHz": 0.599, "highest_NQR_line_MHz": 0.324}, "B56": {"Vzz_1e21_V_per_m2": -0.89, "asymmetry": 0.46, "isotope": "11B", "quadrupole_coupling_size_MHz": 0.869, "highest_NQR_line_MHz": 0.45}}}, "ground_state": {"method": "r²SCAN", "program": "dft", "energy_above_hull_meV_per_atom": 0, "magnetic_order": "none"}, "notes_on_the_results": {"notes": ["By Löwdin's projections, Al2's p orbital along the axis of Vzz holds 0.36 electrons, and the two across it 0.48 each on average; Al3's p orbital along the axis of Vzz holds 0.36 electrons, and the two across it 0.49 each on average; Al4's p orbital along the axis of Vzz holds 0.35 electrons, and the two across it 0.48 each on average. These counts move charge from anions to cations, so they compare only between sites with like neighbours, and to about 0.03 electron. In our tests an imbalance of under 0.2 electron followed the gradient poorly.", "Where the asymmetry is near 1, Vzz's sign and axis say little.", "The remaining notes are on the crystal's structure and ground state.", "The crystal's relaxation moved far from the starting structure.", "At its size, the gap in r²SCAN is typically 20 to 40% too narrow, by our tests, and can be under half the real one."]}, "run_times": {"this_property": ["r²SCAN single point with electric field gradients (62 atoms, 100 k-points): 62 s on 16 vCPUs (Intel Xeon).", "r²SCAN single point (62 atoms, 100 k-points): 36 s on 16 vCPUs (AMD EPYC).", "Together these used 26 vCPU-minutes."]}}